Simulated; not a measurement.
{"formula": "Ca2Ni4ZnGe3", "space_group": "P-4m2", "property": "plasma frequency and Fermi velocity", "method": {"name": "r²SCAN", "program": "The DFT code and BoltzTraP2 26.3.1", "known_error": "In our tests on 28 metals, its plasma frequencies missed the measured ones by 13% in the median and were mostly too high, most of all in the magnets Fe and FeSn, at 1.7 and 2.6 times the measured."}, "notes": ["BoltzTraP2 interpolated the bands from 840 irreducible k-points. The sums over the Fermi surface are at 300 K, without spin–orbit coupling. The plasma frequency is Drude's, unscreened. All electrons are taken to have one mean free path λ, which isn't calculated. Correlations that make electrons heavier are left out."], "values": {"plasma_frequency_eV": 4.58, "rms_fermi_velocity_1e5_m_per_s": 4.69, "resistivity_times_mean_free_path_1e-16_ohm_m2": 11.5, "lowest_plasma_frequency_eV": 3.81, "highest_plasma_frequency_eV": 4.92, "resistivity_times_mean_free_path_along_best_axis_1e-16_ohm_m2": 9.58, "resistivity_times_mean_free_path_along_worst_axis_1e-16_ohm_m2": 19.0}, "structure": {"cell": {"a": 4.098, "c": 9.582}, "sites": [["Ca", "2g", 0, 0.5, 0.248], ["Ni", "1a", 0, 0, 0], ["Ni", "1b", 0.5, 0.5, 0], ["Ni", "2g", 0, 0.5, 0.6296], ["Zn", "1c", 0.5, 0.5, 0.5], ["Ge", "1d", 0, 0, 0.5], ["Ge", "2g", 0, 0.5, 0.8748]], "relaxed_in": "r²SCAN", "starting_structure": "a calculated one from the Alexandria database"}, "ground_state": {"method": "r²SCAN", "program": "dft", "energy_above_hull_meV_per_atom": 19, "magnetic_order": "none"}, "notes_on_the_results": {"notes": ["The plasma frequency is 4.92 eV in the ab plane and 3.81 along c, with a root mean square of 4.58. On their own k-mesh, these sums have 0.59 states per eV and atom at the Fermi level.", "The resistivity times λ is 9.58 × 10⁻¹⁶ Ω m² in the ab plane and 19.0 along c, with a harmonic mean of 11.5."]}, "run_times": {"this_property": ["r²SCAN single point with band energies (10 atoms, 294 k-points, bands at 56 k-points): 30 s on 4 vCPUs (AMD EPYC).", "r²SCAN single point with band energies, 6 runs (10 atoms, 294 k-points): from 14 s (bands at 135 k-points) to 29 s (bands at 320 k-points) on 16 vCPUs (AMD EPYC), summing to 2.3 min.", "BoltzTraP2, band interpolation and Boltzmann transport, 4 runs (10 atoms, 8 bands): from 4 s (312 irreducible k-points) to 10 s (840 irreducible k-points) on 4 vCPUs (AMD EPYC), summing to 25 s.", "Together these used 41 vCPU-minutes."]}}